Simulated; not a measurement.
{"formula": "TlBF4", "space_group": "Pnma", "property": "Seebeck coefficient against doping and temperature", "of": {"carriers": "holes"}, "method": {"name": "Boltzmann equation at a constant relaxation time, on HSE06's bands with spin–orbit coupling, as our own script fitted them to its levels and r²SCAN's", "program": "The DFT code and BoltzTraP2 26.3.1", "known_error": "In our only tests with gaps over 1 eV in r²SCAN, on three oxides and TiCoSb, whose gaps reach 2.2 eV, it fell short of all 14 measured coefficients, typically by a third. Our checks add no k-points between the lines that a note describes, so a value can occasionally be off by several times what they show, above all where many bands cross near an edge, as in a supercell."}, "notes": ["Each mass is that of one parabolic band with as many holes and the same conductivity or Seebeck coefficient.", "The values without an axis are for grains of all orientations side by side.", "While one sign of carrier conducts, the coefficient depends on how the relaxation time changes with energy, and not on its length. The second set of values has scattering in proportion to the density of states, which in doped crystals missed measurements by more, nearly always falling short, and sometimes had the wrong sign.", "Doping only moves the Fermi level in the static crystal's bands, which is crude at 10²¹ per cm³. Phonon drag and polarons are left out, and whether the crystal can be so doped or so heated isn't calculated.", "The remaining notes are on the crystal's structure and ground state.", "Without spin–orbit coupling, the gap in r²SCAN of a halide of Tl or Pb is typically about 10% too narrow.", "With spin–orbit coupling a gap in r²SCAN is usually too narrow, so it needn't be nearer the real one than the gap without."], "caution": "Some of these results are doubtful; see the notes after them.", "structure": {"cell": {"a": 9.136, "b": 5.56, "c": 7.265}, "sites": [["Tl", "4c", 0.1839, 0.25, 0.1653], ["B", "4c", 0.0655, 0.25, 0.6914], ["F", "4c", 0.1807, 0.25, 0.5641], ["F", "4c", 0.4305, 0.25, 0.8968], ["F", "8d", 0.0778, 0.0444, 0.8044]], "relaxed_in": "r²SCAN", "starting_structure": "a measured one from the Crystallography Open Database"}, "values": {"net_doping_per_cm3": [1e+18, 1e+19, 1e+20, 1e+21], "seebeck_coefficient_microvolt_per_K": {"300 K": [750, 551, 354, 170], "600 K": [842, 643, 445, 252], "900 K": [878, 680, 481, 284]}, "seebeck_coefficient_with_scattering_by_density_of_states_microvolt_per_K": {"300 K": [699, 501, 304, 121], "600 K": [836, 638, 441, 259], "900 K": [925, 727, 529, 338]}, "seebeck_coefficient_by_axis_microvolt_per_K": {"a": {"300 K": [730, 531, 334, 144], "600 K": [810, 611, 413, 219], "900 K": [853, 654, 456, 260]}, "b": {"300 K": [809, 611, 413, 225], "600 K": [884, 685, 487, 289], "900 K": [900, 702, 503, 303]}, "c": {"300 K": [751, 553, 356, 175], "600 K": [853, 654, 456, 264], "900 K": [890, 691, 493, 295]}}, "conductivity_over_relaxation_time_1e18_per_ohm_m_s": {"300 K": [0.0051, 0.051, 0.51, 4.5], "600 K": [0.0038, 0.038, 0.38, 3.6], "900 K": [0.0034, 0.034, 0.34, 3.3]}, "conductivity_over_relaxation_time_by_axis_1e18_per_ohm_m_s": {"a": {"300 K": [0.009, 0.09, 0.88, 7.4], "600 K": [0.0054, 0.054, 0.53, 4.8], "900 K": [0.0041, 0.041, 0.41, 3.9]}, "b": {"300 K": [0.0029, 0.029, 0.3, 3.1], "600 K": [0.0034, 0.034, 0.34, 3.5], "900 K": [0.0035, 0.035, 0.35, 3.5]}, "c": {"300 K": [0.0034, 0.034, 0.34, 3.0], "600 K": [0.0027, 0.027, 0.27, 2.6], "900 K": [0.0025, 0.025, 0.25, 2.5]}}, "fermi_level_below_the_valence_band_top_eV": {"300 K": [-0.17, -0.11, -0.05, 0.02], "600 K": [-0.39, -0.27, -0.15, -0.03], "900 K": [-0.63, -0.46, -0.28, -0.09]}, "conductivity_mass_in_electron_masses": {"300 K": [5.5, 5.5, 5.6, 6.3], "600 K": [7.4, 7.4, 7.4, 7.8], "900 K": [8.3, 8.3, 8.3, 8.5]}, "seebeck_mass_in_electron_masses": {"300 K": [7.3, 7.3, 7.3, 7.4], "600 K": [7.4, 7.4, 7.4, 7.4], "900 K": [6.6, 6.6, 6.5, 6.4]}, "highest_power_factor_over_relaxation_time_1e10_W_per_m_K2_s": {"300 K": 13, "600 K": 23, "900 K": 27}, "doping_at_that_power_factor_per_cm3": {"300 K": 1e+21, "600 K": 1e+21, "900 K": 1e+21}, "seebeck_coefficient_at_that_power_factor_microvolt_per_K": {"300 K": 170, "600 K": 252, "900 K": 284}, "gap_of_these_bands_eV": 6.58}, "ground_state": {"method": "r²SCAN", "program": "dft", "energy_above_hull_meV_per_atom": 0, "magnetic_order": "none"}, "notes_on_the_results": {"notes": ["The holes are so heavy that they may hop rather than move in bands, which the calculation assumes.", "The bands are r²SCAN's, corrected by a fit to HSE06's own levels at 36 k-points. Near the edges the fit misses a point that is left out of it by about 3 meV, on average.", "The bands have a gap of 6.58 eV, against a gap of 5.81 eV in r²SCAN with spin–orbit coupling.", "Within 0.3 eV of their top, the valence bands have maxima at Γ (one valley), at the zone-boundary point k = (0, 0.5, 0) (one valley, 0.04 eV lower), at a point near k = (0.5, 0.33, 0.07) (2 valleys, 0.09 eV lower) and at the zone-boundary point k = (0.5, 0.5, 0.5) (one valley, shared by 2 bands, 0.12 eV lower). Here k is in the reciprocal axes of the conventional cell. Valleys with a barrier of under 15 meV between them count as one. Where two bands cross, the interpolation can make the crossing look like a valley.", "The sums count the calculated bands' states within 1.2 eV of the band edges, with BoltzTraP2's limit on the Fermi function's argument (fd._FD_XMAX) set to 60. For the second set, our script finds the mean squared velocity at each energy in bins of 0.005 meV, on up to eight randomly shifted k-meshes.", "BoltzTraP2 interpolated the bands from 603 k-points that symmetry leaves distinct, and misses further points near the edges by about 2 meV. The crystal's lattice planes lie up to 9.1 Å apart, so each k-point near a band edge was put on a line of 16 across the zone, at right angles to those planes. As a check, the sums were repeated with lines of half as many, and with a Fourier series that is smoother from one line to the next, each time with other random shifts. That changes the given tables of Seebeck coefficients and conductivities by 3% or less, with a coefficient's size taken as at least 86 μV/K and at most 500.", "The highest power factor is sought among the dopings of 10¹⁷ to 10²¹ per cm³ that give the coefficient the carriers' own sign, and leave the Fermi level within 0.5 eV of the gap. At 300, 600 and 900 K it is still rising at one of those limits."]}, "run_times": {"this_property": ["r²SCAN+SOC single point with band energies, 7 runs (24 atoms, 24 k-points): from 12 s (bands at 6 k-points) to 47 s (bands at 67 k-points) on 16 vCPUs (Intel Xeon), summing to 3.1 min.", "Gaussian-process model of a hybrid's correction to the bands, 3 runs: 2 s each on 4 vCPUs (AMD EPYC), summing to 6 s.", "HSE06+SOC single point with band energies, 3 runs (24 atoms, 12 k-points, light settings): from 40 s (bands at 9 k-points) to 2.7 min (bands at 12 k-points) on 32 vCPUs, summing to 4.9 min.", "r²SCAN+SOC single point with band energies, 6 runs (24 atoms, 24 k-points, bands at 78 k-points): 44 s to 2.2 min each on 16 vCPUs (Intel Xeon), summing to 7.2 min.", "BoltzTraP2, band interpolation and Boltzmann transport, 3 runs (24 atoms, 8 bands): from 15 s (331 irreducible k-points) to 19 s (603 irreducible k-points) on 4 vCPUs (AMD EPYC), summing to 49 s.", "BoltzTraP2, band interpolation and search for valleys (24 atoms, 8 bands, 141 irreducible k-points): 3 s on 4 vCPUs (AMD EPYC).", "Together these used 5.4 vCPU-hours."]}}